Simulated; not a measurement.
{"material": "amorphous SiO₂/largely crystalline HfO₂ with an oxide layer of 75% Gd and 25% Dy", "family": "dipole layers between amorphous silica and largely crystalline hafnia", "design": {"dopant": "Dy", "codopant": "Gd", "share": 75}, "added_cations_1e14_per_cm2": {"Dy": 1.81, "Gd": 5.44}, "method": "Learned potentials made this structure. NEP89 quenched the two films, and PET-MAD relaxed them, and then, with every mass set to 25 u, melted the middle of the stack at 5000 K, held it at 3200 K for 4.5 ps, cooled it to 1400 K in 9 ps and then to 100 K, and relaxed it. r²SCAN in VASP at 420 eV (PAW, Γ point, dipole correction) then relaxed it for up to 12 steps, towards 0.12 eV/Å. Atoms tagged 0 stayed where the potentials put them, and those tagged 2 moved as one body. A threshold shift is the vacuum step of a blank, which is the same stack with a layer of HfO₂, less this stack's. The learned potential is poor for open 4f shells, so it melted Y in place of Dy, and only the DFT relaxation tells the two apart. There Dy is trivalent, with its 4f electrons held in the core, so their levels are left out of the gap. The learned potential is poor for open 4f shells, so it melted Y in place of Gd, and only the DFT relaxation tells the two apart. There Gd is trivalent, with its 4f electrons held in the core, so their levels are left out of the gap. Our DFT code has no PAW file of Eu, Gd or Yb with 4f in the core, so VASP calculated these cells. The undoped ones are our DFT code's.", "check_against_measurements": "This method missed its check: for six elements, differences between mean shifts were 0.32 V off, where 0.25 was allowed and predicting no change gives 0.44. That supports a large change's direction, and not its size. The other quantities are unchecked. Measured with Dy alone, in other stacks: about −0.25 V from a 1 nm cap, of which an unknown share reached the interface (Van Elshocht et al., Journal of Vacuum Science and Technology B 27, 209, 2009). Measured with Gd alone, in other stacks: about −0.35 V from a cap of unknown dose, though +0.11 V without the gate's silicon overlayer (Caraveo-Frescas et al., Applied Physics Letters, 2012).", "limits": "There is no silicon channel, gate metal or fixed charge, and the layer was put at the interface by hand. The potentials have no explicit long-range electrostatics. PET-MAD's energies favour large dipoles more than r²SCAN's do, so it probably exaggerates differences between layers. The slab's free faces can set its gap. The melt's height is fixed by an assumed volume for each oxide, which the added thickness mostly repeats.", "note": "This is one small glass. Its step scatters from glass to glass by 0.6 to 1.2 V, depending on the layer, so only the mean of many is a prediction. A state's shares are of its weight inside VASP's PAW spheres, and another division would give other shares.", "caution": "Some of these results are doubtful; see the notes after them.", "zero_of_the_shifts": "The blank only adds HfO₂ to HfO₂, which should shift nothing, yet its vacuum step lies 0.26 ± 0.05 V from that of the stack with no layer, for an unknown cause. So the zero of these shifts is unsure by about that much, and those from the blank were mostly more negative than the measured ones.", "threshold_shift_of_all_cells_V": {"mean": -0.475, "standard_error": 0.069, "cells": 128, "mean_from_the_stack_with_no_layer": -0.21}, "r2SCAN": {"vacuum_step_hafnia_less_silica_eV": 1.738, "slab_gap_eV": 2.117, "highest_filled_state_shares": {"O": 0.93, "Si": 0.0, "Hf": 0.06, "Gd": 0.0, "Dy": 0.01}, "lowest_empty_state_shares": {"O": 0.52, "Si": 0.48, "Hf": 0.0, "Gd": 0.0, "Dy": 0.0}, "threshold_shift_V": -3.346, "largest_force_left_eV_per_angstrom": 0.242, "dopants": {"Dy": {"effective_coordination_number": 6.33, "oxygen_bond_angstrom": 2.275, "share_of_its_oxygens_on_Si": 0.14, "share_of_its_oxygens_on_Hf": 0.86}, "Gd": {"effective_coordination_number": 5.51, "oxygen_bond_angstrom": 2.302, "share_of_its_oxygens_on_Si": 0.58, "share_of_its_oxygens_on_Hf": 0.5}}, "Si_O_Si_bridges": 40, "oxygens_on_one_Si": 15, "O_O_bonds": 0}, "structure_from_the_learned_potentials": {"cell_angstrom": [10.5, 10.5, 29.0], "elements": "O O O Si O Si O Si O O O Si Si O Si O Si O O Si O O O Si Si O O O Si Si O Si O Si O Si O Si O Si O O Si O Si O O O O Si O O O O O O O O O O Si O Si O Si O O O O O Si O Hf Hf O Hf O O O O O O Hf O Hf Hf O Hf O Hf O O O O O Hf Hf Hf O O Hf O Hf O O O O Hf Hf O O O Hf O O O Hf O O Hf O O O Hf O O O O O O Hf O Hf O O O Hf O O Hf O O Hf O Gd O Gd Gd Gd O O O O O O O O O Dy Gd Dy O Gd O", "tags": "11101001101000111110100100000011100101010110010010110101001111001000111022211212212212111122111211121212112121212212112221222121211121221212122111111111111111111111", "positions_angstrom": [[2.798, 5.882, 10.087], [8.499, 3.27, 14.592], [4.709, 0.181, 9.877], [3.048, 6.274, 8.549], [6.761, 6.003, 11.251], [3.704, 4.766, 6.084], [3.866, 1.414, 7.595], [4.758, 8.826, 13.329], [8.49, 7.934, 11.747], [5.513, 8.206, 5.47], [9.163, 5.071, 12.238], [8.765, 9.824, 6.402], [5.03, 0.634, 8.411], [2.208, 0.648, 5.646], [1.94, 8.824, 14.151], [5.261, 9.701, 14.551], [5.608, 7.923, 8.745], [5.963, 7.951, 12.703], [8.336, 1.499, 9.939], [8.962, 6.721, 6.593], [3.736, 4.68, 12.495], [8.94, 5.704, 7.873], [10.147, 10.12, 5.558], [2.533, 5.11, 11.518], [7.987, 1.631, 8.389], [7.657, 6.452, 5.623], [0.04, 3.918, 9.03], [5.44, 9.821, 7.52], [5.764, 9.775, 5.913], [8.961, 4.293, 8.67], [3.393, 7.967, 13.905], [6.975, 7.589, 11.499], [2.328, 9.971, 10.077], [3.611, 1.467, 5.994], [2.461, 5.691, 5.481], [6.435, 6.045, 16.053], [8.666, 0.412, 7.592], [6.952, 3.679, 14.116], [1.766, 6.825, 7.728], [1.146, 0.043, 9.151], [6.324, 6.992, 7.667], [8.056, 4.258, 9.988], [3.524, 0.085, 11.018], [6.371, 1.542, 8.462], [6.106, 6.777, 6.061], [8.869, 0.361, 12.254], [8.414, 3.063, 7.74], [5.112, 5.533, 5.658], [10.282, 10.29, 9.999], [1.471, 6.856, 6.119], [6.389, 8.299, 10.046], [1.327, 1.682, 9.075], [4.819, 0.511, 5.318], [1.834, 3.715, 10.967], [8.879, 8.308, 6.998], [3.274, 1.423, 11.818], [3.632, 4.993, 7.705], [3.628, 3.132, 5.672], [1.45, 5.892, 12.449], [10.406, 2.202, 11.232], [9.461, 0.878, 10.884], [0.048, 5.486, 14.745], [1.202, 9.896, 6.064], [1.726, 8.403, 5.584], [7.758, 4.759, 11.506], [1.096, 9.805, 7.668], [4.09, 7.516, 8.748], [7.354, 10.024, 5.585], [6.987, 3.683, 12.47], [4.035, 9.46, 12.029], [0.823, 2.907, 10.035], [10.402, 6.494, 5.852], [3.987, 9.321, 23.248], [9.244, 9.316, 23.26], [5.134, 0.568, 23.682], [5.541, 9.458, 19.346], [0.183, 5.781, 18.37], [0.208, 2.316, 21.864], [5.363, 10.3, 17.147], [5.46, 5.82, 21.863], [5.13, 4.07, 23.678], [7.194, 9.028, 18.265], [3.983, 5.817, 23.248], [7.99, 2.316, 21.678], [9.652, 10.15, 13.897], [1.325, 0.568, 22.146], [3.957, 0.343, 19.726], [2.141, 5.814, 18.963], [1.971, 3.538, 14.333], [9.24, 5.743, 19.814], [0.211, 9.317, 21.865], [7.985, 5.819, 21.677], [9.508, 7.706, 20.042], [6.481, 4.1, 20.132], [1.248, 0.606, 20.058], [1.32, 7.566, 22.142], [1.805, 1.194, 16.331], [0.304, 2.283, 19.21], [3.902, 4.71, 19.317], [2.694, 0.572, 23.621], [2.44, 9.533, 19.434], [10.387, 7.562, 23.676], [5.803, 5.693, 19.203], [5.13, 7.568, 23.679], [5.531, 7.402, 15.873], [9.273, 0.891, 19.152], [7.948, 0.568, 23.639], [3.522, 2.636, 19.59], [3.985, 2.317, 23.25], [9.591, 8.919, 17.376], [2.733, 5.814, 21.659], [5.737, 5.212, 17.232], [1.321, 4.066, 22.143], [2.739, 9.328, 21.661], [5.114, 2.408, 18.394], [5.465, 9.321, 21.869], [5.399, 1.7, 16.612], [5.978, 7.561, 20.084], [2.69, 4.069, 23.617], [9.242, 2.313, 23.26], [0.205, 5.815, 21.86], [1.783, 7.592, 19.903], [7.945, 7.568, 23.634], [6.575, 4.068, 22.16], [10.387, 4.065, 23.678], [0.815, 9.112, 13.018], [2.738, 2.315, 21.66], [7.364, 2.201, 17.096], [2.691, 7.57, 23.611], [9.109, 8.371, 14.535], [8.906, 9.356, 19.178], [0.068, 2.175, 17.138], [9.239, 5.814, 23.259], [7.735, 5.951, 18.722], [7.944, 4.067, 23.634], [7.994, 9.325, 21.678], [8.949, 1.899, 16.018], [10.391, 0.565, 23.681], [1.533, 3.91, 19.986], [6.58, 0.569, 22.163], [6.681, 0.451, 20.09], [5.464, 2.318, 21.87], [6.575, 7.569, 22.16], [3.951, 8.418, 18.529], [2.302, 5.688, 14.842], [2.083, 10.083, 17.47], [10.04, 7.005, 13.018], [3.775, 2.664, 13.5], [3.86, 8.838, 16.376], [2.269, 2.235, 18.153], [5.857, 2.592, 14.612], [1.295, 7.738, 15.154], [8.2, 0.269, 15.216], [7.926, 6.672, 16.191], [3.584, 1.892, 15.743], [6.496, 5.122, 14.677], [2.405, 10.154, 14.91], [2.476, 6.11, 17.014], [7.319, 8.873, 16.058], [0.014, 3.692, 13.489], [7.482, 2.332, 19.363], [9.345, 3.621, 19.562], [10.1, 6.957, 16.554], [0.139, 1.234, 14.759]]}, "structure_after_r2SCAN": {"cell_angstrom": [10.5, 10.5, 29.0], "elements": "O O O Si O Si O Si O O O Si Si O Si O Si O O Si O O O Si Si O O O Si Si O Si O Si O Si O Si O Si O O Si O Si O O O O Si O O O O O O O O O O Si O Si O Si O O O O O Si O Hf Hf O Hf O O O O O O Hf O Hf Hf O Hf O Hf O O O O O Hf Hf Hf O O Hf O Hf O O O O Hf Hf O O O Hf O O O Hf O O Hf O O O Hf O O O O O O Hf O Hf O O O Hf O O Hf O O Hf O Gd O Gd Gd Gd O O O O O O O O O Dy Gd Dy O Gd O", "tags": "11101001101000111110100100000011100101010110010010110101001111001000111022211212212212111122111211121212112121212212112221222121211121221212122111111111111111111111", "positions_angstrom": [[2.828, 5.87, 10.081], [8.346, 3.142, 14.449], [4.676, 0.193, 9.859], [3.048, 6.274, 8.549], [6.692, 6.01, 11.224], [3.704, 4.766, 6.084], [3.866, 1.414, 7.595], [4.713, 8.812, 13.215], [8.509, 7.899, 11.689], [5.513, 8.206, 5.47], [9.059, 4.964, 12.184], [8.765, 9.824, 6.402], [5.03, 0.634, 8.411], [2.208, 0.648, 5.646], [1.868, 8.694, 13.946], [5.016, 9.892, 14.332], [5.61, 7.887, 8.777], [6.027, 8.009, 12.713], [8.357, 1.522, 9.925], [8.962, 6.721, 6.593], [3.718, 4.547, 12.479], [8.94, 5.704, 7.873], [10.147, 10.12, 5.558], [2.559, 4.987, 11.459], [7.987, 1.631, 8.389], [7.657, 6.452, 5.623], [0.04, 3.918, 9.03], [5.44, 9.821, 7.52], [5.764, 9.775, 5.913], [8.961, 4.293, 8.67], [3.368, 7.916, 13.749], [6.984, 7.586, 11.493], [2.316, 9.818, 9.941], [3.611, 1.467, 5.994], [2.461, 5.691, 5.481], [6.329, 6.0, 15.825], [8.666, 0.412, 7.592], [6.824, 3.59, 13.964], [1.766, 6.825, 7.728], [1.118, -0.001, 9.139], [6.324, 6.992, 7.667], [7.979, 4.278, 9.92], [3.459, -0.078, 10.929], [6.371, 1.542, 8.462], [6.106, 6.777, 6.061], [8.826, 0.347, 12.213], [8.414, 3.063, 7.74], [5.112, 5.533, 5.658], [10.262, 10.271, 9.985], [1.471, 6.856, 6.119], [6.412, 8.316, 10.035], [1.303, 1.624, 9.0], [4.819, 0.511, 5.318], [2.01, 3.596, 10.757], [8.879, 8.308, 6.998], [3.085, 1.202, 11.75], [3.632, 4.993, 7.705], [3.628, 3.132, 5.672], [1.388, 5.667, 12.338], [10.446, 2.179, 11.18], [9.46, 0.868, 10.874], [0.004, 5.298, 14.66], [1.202, 9.896, 6.064], [1.726, 8.403, 5.584], [7.651, 4.721, 11.45], [1.096, 9.805, 7.668], [4.09, 7.516, 8.748], [7.354, 10.024, 5.585], [6.851, 3.59, 12.313], [4.044, 9.235, 11.796], [0.856, 2.86, 9.967], [10.402, 6.494, 5.852], [3.705, 9.138, 22.996], [8.962, 9.133, 23.009], [4.852, 0.385, 23.43], [5.335, 9.284, 19.163], [-0.037, 5.562, 18.284], [-0.075, 2.133, 21.612], [5.306, 10.135, 17.017], [5.177, 5.637, 21.612], [4.848, 3.888, 23.426], [7.06, 8.832, 18.222], [3.701, 5.634, 22.996], [7.708, 2.133, 21.426], [9.609, 10.023, 13.806], [1.043, 0.385, 21.894], [3.729, 0.191, 19.516], [1.895, 5.613, 18.882], [1.894, 3.338, 14.28], [8.949, 5.53, 19.627], [-0.072, 9.135, 21.613], [7.703, 5.637, 21.425], [9.266, 7.472, 19.895], [6.193, 3.916, 19.894], [0.987, 0.389, 19.821], [1.037, 7.384, 21.89], [1.646, 1.095, 16.182], [0.074, 2.107, 19.039], [3.668, 4.524, 19.064], [2.411, 0.39, 23.369], [2.229, 9.372, 19.214], [10.105, 7.379, 23.424], [5.551, 5.521, 18.953], [4.847, 7.385, 23.427], [5.525, 7.42, 15.586], [9.047, 0.736, 18.958], [7.666, 0.385, 23.387], [3.352, 2.442, 19.387], [3.702, 2.134, 22.998], [9.436, 8.744, 17.325], [2.45, 5.631, 21.407], [5.46, 5.214, 16.936], [1.039, 3.883, 21.891], [2.456, 9.146, 21.409], [4.918, 2.234, 18.164], [5.183, 9.138, 21.617], [5.292, 1.51, 16.425], [5.705, 7.358, 19.853], [2.408, 3.886, 23.365], [8.959, 2.131, 23.008], [-0.078, 5.632, 21.608], [1.535, 7.448, 19.681], [7.662, 7.386, 23.382], [6.293, 3.886, 21.908], [10.104, 3.882, 23.426], [0.737, 8.99, 12.815], [2.455, 2.133, 21.408], [7.205, 2.082, 16.9], [2.408, 7.387, 23.359], [9.134, 8.258, 14.5], [8.735, 9.186, 19.149], [-0.114, 2.051, 16.976], [8.957, 5.631, 23.007], [7.468, 5.719, 18.497], [7.661, 3.884, 23.382], [7.711, 9.143, 21.426], [8.791, 1.785, 15.866], [10.109, 0.382, 23.429], [1.301, 3.72, 19.784], [6.297, 0.386, 21.911], [6.427, 0.306, 19.881], [5.182, 2.135, 21.618], [6.292, 7.386, 21.908], [3.749, 8.294, 18.318], [2.288, 5.488, 14.782], [1.896, 9.953, 17.255], [10.035, 6.862, 12.979], [3.673, 2.43, 13.426], [3.755, 8.794, 16.18], [2.08, 2.065, 17.976], [5.741, 2.508, 14.483], [1.237, 7.544, 14.884], [8.145, 0.106, 15.103], [7.858, 6.51, 16.046], [3.469, 1.678, 15.62], [6.41, 5.064, 14.457], [2.185, 10.049, 14.728], [2.155, 5.992, 16.915], [7.396, 8.724, 16.078], [-0.086, 3.505, 13.435], [7.254, 2.168, 19.162], [9.12, 3.437, 19.382], [10.11, 6.782, 16.473], [0.005, 1.174, 14.598]]}, "notes_on_the_results": {"known_limit": "Where our DFT code holds a lanthanide's 4f shell in the core, it uses pslibrary's PAW files with an added f projector. That projector was set by agreement with VASP, so a repeat in VASP isn't wholly independent. "}, "run_times": ["melt and quench of 2 cells with the learned potential PET-MAD, 64 runs (164 atoms): 1,963 to 4,196 s each on 4 vCPUs (AMD EPYC, Intel Xeon).", "r²SCAN relaxation in VASP, 128 runs (164 atoms): 984 to 3,728 s each on 16 vCPUs (AMD EPYC, Intel Xeon).", "HSE06 single point in VASP, 4 runs (164 atoms): 1,331 to 1,927 s each on 16 vCPUs (AMD EPYC, Intel Xeon)."]}